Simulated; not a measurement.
{"step": "CHCHCHCCHC* + O* → CCHCHCCHC* + OH*", "face": "Rh(111)", "about": "Part of a network of reactions for the thermal atomic layer deposition of Rh on itself. The slab was cut from the crystal at rev-vdW-DF2's lattice (a = 3.811 Å), and is 6.6 Å thick, with its lowest 50% of atoms held. In rev-vdW-DF2's tests of this slab with Cl, CO and an adatom, a finer k-mesh than the energies' moved an energy of adsorption by up to 0.01 eV (0.6%), a wider cell (where the site was the same) by 0.04 eV (2.1%), and more held layers by 0.06 eV (3.0%), where the percentages are of those energies' mean size. The clean slab has no moment in rev-vdW-DF2, but r²SCAN+rVV10 has a magnetic state that is 3 meV an atom lower, which isn't used.", "method": "Plane-wave PAW DFT in our DFT code. rev-vdW-DF2 made the structures and vibrations, from starts that learned potentials proposed, and r²SCAN+rVV10, optB88-vdW and RPBE are single points on those structures. optB88-vdW is close kin to rev-vdW-DF2, so their agreement shows little, and RPBE has no dispersion, so it binds large fragments too weakly. A star marks what is adsorbed. Each fragment is alone in its cell on a clean face, where a film that grows is crowded and rough. Energies are electronic, with no zero-point energy unless they say so. The slab is Rh64, with its lowest 32 atoms held, in a cell of 1.01 nm² by 25 Å, with a dipole correction. Its k-mesh is 2×2 shifted for structures and 3×3 shifted for energies, which are extrapolated from a Gaussian smearing of 0.2 eV. Each energy had a search for lower electronic states. rev-vdW-DF2's also tested for a magnet, and the other methods have spin only where it found one. Wavenumbers are with the slab held still, so by the reduced mass the stretch of a bond to one of its atoms is too low, by up to about half where that atom is much the lighter. Reactants and products are each at their lowest found, and apart, from runs that aren't among those timed here. Atoms count as bonded within 1.22 times the sum of their covalent radii plus 0.1 Å, and hollows of different stacking aren't told apart.", "search": "The learned potential PET-MAD began 18 scans and 40 guesses with the bonds half made, and refined the lowest, which it also tried at 24 other places. Another learned potential climbed from 32 copies of the lowest tops. DFT tried 3 of the lowest paths, and a lower one may exist. Moves between sites and conformers are taken to be faster than the step. One calculator jumped between all these structures, which is the likely cause of any warning on its trajectory's energy.", "known_errors": ["Against 15 barriers of small molecules on Ru, Rh, Ir and NiAl, derived from measurements (three are those of functionals that match molecular beams, one of them RPBE), the mean absolute error was 0.41 eV (46% of the mean size) in rev-vdW-DF2, 0.50 (55%) in r²SCAN+rVV10, 0.35 (39%) in optB88-vdW and 0.16 (18%) in RPBE. On average rev-vdW-DF2 put the 7 from the gas 0.56 eV (77%) too low, the 5 splittings on the surface 0.29 eV (31%) too low and the 3 recombinations 0.28 eV (22%) too high. In rev-vdW-DF2, 29 differences between them of over 0.2 eV (0.87 on average) were 58% off, and 86% had the right sign. So rev-vdW-DF2 missed our pass mark (0.2 eV and 25%, with differences under 50% off and 85% right in sign). RPBE met it. Trends between faces are barely tested. No measured case had a halogen, a precursor or a large ligand, or was on Mo or a silicide.", "A random 162 steps were searched again on PET-MAD alone, about three times as hard and from another seed. In rev-vdW-DF2 its top was over 0.1 eV lower (about 14% of a typical barrier) in 24, and that much higher in 11. Only 10 of the lower ones were converged saddles that lead to the products, and those were at most 0.5 eV lower.", "As a test of the program alone, VASP made r²SCAN+rVV10 single points on the same structures for 1099 steps of smaller fragments without spin. Its barriers differed from our DFT code's by a mean 0.004 eV (0.6% of their mean size), and by at most 0.03."], "outcome": "The top is a saddle that was converged on DFT's forces, with a negative curvature along its mode. DFT relaxations from its two sides gave the structures before and after it. Those could stop at 0.05 eV/Å, so either may be a shelf and no true minimum.", "top_above_the_reactants_eV": {"rev-vdW-DF2": 1.36, "r²SCAN+rVV10": 1.43, "optB88-vdW": 1.4, "RPBE": 1.38, "range": "0.07 eV, 5% of their mean size (0.07 eV without RPBE)"}, "reaction_energy_eV": {"rev-vdW-DF2": 0.02, "r²SCAN+rVV10": -0.05, "optB88-vdW": 0.03, "RPBE": 0.05, "range": "0.10 eV, of values near zero (0.08 eV without RPBE)", "signs": "differ, but only by RPBE's"}, "rates": {"about": "By transition-state theory, at kT/h over the highest in free energy of the top and the two sides, with no tunnelling, diffusion or count of equivalent paths. Where two fragments meet, a constant is per site, and is to be multiplied by both coverages. The adsorbate's atoms vibrate harmonically on a rigid slab, with imaginary modes and those under 50 cm⁻¹ raised to that, which understates the entropy of what is loosely bound.", "°C": [200, 300, 400], "forward": {"rev-vdW-DF2_zero_point_change_to_the_top_eV": -0.15, "rev-vdW-DF2_prefactor_over_the_top_at_300_°C_per_s": "1.1e+13", "log10_rate_constant_per_s": {"rev-vdW-DF2": [0.1, 2.4, 4.0], "r²SCAN+rVV10": [-0.6, 1.8, 3.5], "optB88-vdW": [-0.3, 2.1, 3.8], "RPBE": [-0.2, 2.2, 3.9], "range": [0.7, 0.6, 0.5], "range_without_RPBE": [0.7, 0.6, 0.5]}}, "backward": {"rev-vdW-DF2_zero_point_change_to_the_top_eV": -0.15, "rev-vdW-DF2_prefactor_over_the_top_at_300_°C_per_s": "5.0e+12", "log10_rate_constant_per_s": {"rev-vdW-DF2": [0.0, 2.3, 3.8], "r²SCAN+rVV10": [-1.5, 1.0, 2.8], "optB88-vdW": [-0.3, 2.0, 3.6], "RPBE": [0.1, 2.3, 3.8], "range": [1.6, 1.3, 1.0], "range_without_RPBE": [1.5, 1.3, 1.0]}}}, "in_rev-vdW-DF2": {"apart": {"CHCHCHCCHC*": "C to 3 Rh (×2); C to 1 Rh (×3); C to 2 Rh", "O*": "O to 3 Rh", "CCHCHCCHC*": "C to 3 Rh (×3); C to 1 Rh (×3)", "OH*": "O to 3 Rh"}, "along_the_path": {"before": {"eV_against_the_top_on_the_structures_mesh": -1.12, "parting_C9–H10_Å": 1.1, "forming_H10–O11_Å": 2.59, "bonded": "C to 3 Rh (×3); C to 1 Rh (×3); O to 3 Rh"}, "top": {"eV_against_the_top_on_the_structures_mesh": 0.0, "parting_C9–H10_Å": 1.41, "forming_H10–O11_Å": 1.31, "bonded": "C to 3 Rh (×3); C to 1 Rh (×3); H to 1 Rh; O to 3 Rh"}, "after": {"eV_against_the_top_on_the_structures_mesh": -1.16, "parting_C9–H10_Å": 2.83, "forming_H10–O11_Å": 0.98, "bonded": "C to 3 Rh (×3); C to 1 Rh (×3); O to 2 Rh"}}, "at_the_top": {"bonds_to_the_slab_Å": {"C1–Rh(s)": [1.96, 1.99, 2.07], "C2–Rh(s)": [2.16], "C4–Rh(s)": [2.02, 2.24, 2.46], "C5–Rh(s)": [2.2], "C7–Rh(s)": [2.21], "C9–Rh(s)": [2.01, 2.1, 2.12], "H10–Rh(s)": [2.0], "O11–Rh(s)": [2.02, 2.17, 2.2]}, "own_bonds_Å": {"C1–C2": 1.44, "C2–C4": 1.44, "C4–C5": 1.46, "C5–C7": 1.47, "C7–C9": 1.44}, "bader_charge_e": -1.38, "bader_charges_e": {"C1": -0.33, "C2": -0.05, "C4": -0.18, "C5": -0.07, "C7": -0.05, "C9": -0.44, "O11": -0.85}, "work_function_eV": {"clean": 5.43, "with_it": 4.76}, "d_band_centre_of_the_bonded_atoms_when_clean_eV": -1.77, "largest_move_of_a_slab_atom_Å": 0.18, "wavenumbers_cm-1": "1705i 199 228 263 286 308 337 358 424 434 446 462 485 516 523 568 698 774 826 855 865 961 1031 1087 1107 1160 1247 1262 1323 1338 3013 3019 3048", "structure_Å": "C1 0.00 0.00 1.29; C2 -0.88 0.81 2.10; H3 -1.45 0.40 2.94; C4 -1.04 2.17 1.65; C5 -1.90 3.22 2.18; H6 -2.65 3.02 2.95; C7 -1.24 4.54 2.14; H8 -1.51 5.31 2.87; C9 0.00 4.51 1.41; H10 1.35 4.52 1.83; O11 2.61 4.45 1.47; Rh(s) -0.03 -1.64 0.18; Rh(s) -1.49 0.69 0.03; Rh(s) 1.38 0.66 0.07; Rh(s) -2.77 3.06 0.16; Rh(s) 0.02 2.97 0.13; Rh(s) -1.43 5.37 0.10; Rh(s) 1.30 5.44 0.05; Rh(s) 4.01 5.39 0.06; Rh(s) 2.70 3.00 0.06"}}, "run_times": ["a search for a fragment's poses with the learned potential PET-MAD (74 atoms): 554 s on 16 vCPUs (Intel Xeon).", "a search for a step's saddles with the learned potential PET-MAD (75 atoms): 1,812 s on 16 vCPUs (AMD EPYC).", "rev-vdW-DF2 search for a saddle and its ends in our DFT code, with the learned potential PET-MAD choosing the steps, 2 runs (75 atoms): 449 to 531 s each on 16 vCPUs (AMD EPYC, Intel Xeon).", "rev-vdW-DF2 relaxation of a slab in our DFT code (64 atoms): 27 s on 16 vCPUs (AMD EPYC).", "rev-vdW-DF2 single point on a slab in our DFT code, with a search for lower electronic states, 3 runs (64 to 75 atoms): 18 to 453 s each on 16 vCPUs (AMD EPYC).", "r²SCAN+rVV10 single point on a slab in our DFT code, with a search for lower electronic states, 2 runs (64 to 75 atoms): 101 to 145 s each on 16 vCPUs (AMD EPYC).", "optB88-vdW single point on a slab in our DFT code, with a search for lower electronic states, 2 runs (64 to 75 atoms): 40 to 125 s each on 16 vCPUs (AMD EPYC, Intel Xeon).", "RPBE single point on a slab in our DFT code, with a search for lower electronic states, 2 runs (64 to 75 atoms): 29 to 63 s each on 16 vCPUs (AMD EPYC, Intel Xeon).", "searches for saddles and their ends with a learned potential, and not DFT (75 atoms): 9 s on one shared H100.", "rev-vdW-DF2 force constants of an adsorbate by finite differences in our DFT code, 2 runs (75 atoms): 569 to 657 s each on 16 vCPUs (AMD EPYC, Intel Xeon)."]}